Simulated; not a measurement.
{"formula": "Ag2IrF7", "space_group": "C2/c", "property": "Bader charges", "method": {"name": "r²SCAN, with Bader's analysis of the density", "program": "our DFT code", "known_error": "In our tests on over 100 crystals, our DFT code's and VASP's mean charges of an element differed by 0.01 e in the median, and by about 0.3 e at most, in perchlorates, where our DFT code's match a calculation with all the electrons."}, "notes": ["A Bader charge is not an oxidation state: in a salt it's usually smaller, and in an alloy it also counts how the atoms share the space.", "Our own script averages the atoms' charges, and gives any maximum of the density on a bond between two like atoms of a non-metal or metalloid to those atoms.", "The values leave out spin–orbit coupling.", "The remaining notes are on the crystal's structure and ground state.", "r²SCAN puts Cu's and Ag's filled d levels too high, so such a compound's gap is typically 1 to 2 eV too narrow, and can close."], "values": {"mean_charges_e": {"Ag": 0.89, "Ir": 2.39, "F": -0.6}, "mean_basin_volumes_Å3": {"Ag": 20.1, "Ir": 10.7, "F": 12.5}}, "structure": {"cell": {"a": 13.072, "b": 6.235, "c": 9.018, "beta": 131.13}, "sites": [["Ag", "8f", 0.1931, 0.0799, 0.2747], ["Ir", "4e", 0, 0.6238, 0.25], ["F", "4e", 0, 0.9335, 0.25], ["F", "8f", 0.0944, 0.3537, 0.0314], ["F", "8f", 0.1178, 0.3688, 0.361], ["F", "8f", 0.1594, 0.3005, 0.7852]], "relaxed_in": "r²SCAN", "starting_structure": "a calculated one from the Alexandria database"}, "ground_state": {"method": "r²SCAN", "program": "our DFT code", "energy_above_hull_meV_per_atom": 70, "magnetic_order": "none"}, "run_times": {"this_property": ["Our DFT code, r²SCAN single point with Bader charges (20 atoms, 144 k-points): 13 s on 16 vCPUs (AMD EPYC)."]}}